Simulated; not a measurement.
{"formula": "AuIn4", "space_group": "Ccce", "property": "Mössbauer parameters", "of": {"nucleus": "197Au"}, "method": {"name": "r²SCAN", "program": "dft", "known_error": "Those of linear gold(I) were 11 to 38% too small, and those of square-planar gold(III) up to 1.9 mm/s off, most of all where the measured one is near zero."}, "notes": ["Spin–orbit coupling is left out, which can move the gradients at and beside Au and In. In our tests it moved some heavy elements' by next to nothing, and Bi's in Bi₂Se₃ by over half.", "The line was fitted to shifts from −1.47 to +2.45 mm/s, so one outside that range may be further off."], "structure": {"origin_choice": 2, "cell": {"a": 6.347, "b": 12.293, "c": 6.37}, "sites": [["Au", "4a", 0, 0.25, 0.25], ["In", "16i", 0.179, 0.1165, 0.5714]], "relaxed_in": "r²SCAN", "starting_structure": "a calculated one from the Alexandria database"}, "values": {"sites": {"Au": {"isomer_shift_mm_per_s": null, "quadrupole_splitting_mm_per_s": -0.1, "Vzz_1e21_V_per_m2": -0.91, "asymmetry": 0.36, "Vzz_axis": "along a"}}}, "ground_state": {"method": "r²SCAN", "program": "dft", "energy_above_hull_meV_per_atom": null, "magnetic_order": "none"}, "notes_on_the_results": {"notes": ["The parameters are for atoms at rest. Velocities are for the γ ray of 77.3 keV. The splitting has the sign of eQVzz, for the ground level's tabulated quadrupole moment Q of +547 mb (Stone, IAEA, INDC(NDS)-0833, 2021).", "At Au the isomer shift comes out as +3.90 mm/s.", "At Au, a coarser mesh of k-points changes the quadrupole splitting by 0.01 mm/s.", "By Löwdin's projections in the DFT code, Au's d orbitals hold 9.60 electrons, and dxy + dx²−y² − (dxz + dyz)/2 − dz² is 0.00, with z along the axis of Vzz. These counts move charge from anions to cations, so they compare only between sites with like neighbours, and to about 0.03 electron. A positive imbalance makes Vzz more positive, but uneven p orbitals, which aren't counted, often outweigh it.", "The isomer shift is against a source in Pt, from the density at the nucleus by a straight line that is fitted to the measured shifts of 12 sites. It misses those by nearly a fifth of their range, so the shift isn't given as a value.", "The remaining notes are on the crystal's structure and ground state.", "We don't give the energy above the hull, which is in doubt."]}, "run_times": {"this_property": ["r²SCAN single point with electric field gradients (10 atoms, 1,600 k-points): 96 s on 4 vCPUs (Intel Xeon).", "r²SCAN single point with electric field gradients on a coarser k-mesh as a check (10 atoms, 768 k-points): 36 s on 4 vCPUs (Intel Xeon).", "r²SCAN single point (10 atoms, 360 k-points): 43 s on 16 vCPUs (AMD EPYC).", "Together these used 20 vCPU-minutes."]}}